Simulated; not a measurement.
{"material": "amorphous SiO₂/largely crystalline HfO₂ with an oxide layer of 50% Lu and 50% Nd", "family": "dipole layers between amorphous silica and largely crystalline hafnia", "design": {"dopant": "Lu", "codopant": "Nd", "share": 50}, "added_cations_1e14_per_cm2": {"Lu": 3.63, "Nd": 3.63}, "method": "Learned potentials made this structure. NEP89 quenched the two films, and PET-MAD relaxed them, and then, with every mass set to 25 u, melted the middle of the stack at 5000 K, held it at 3200 K for 4.5 ps, cooled it to 1400 K in 9 ps and then to 100 K, and relaxed it. r²SCAN in our DFT code at 500 eV (PAW, Γ point, dipole correction) then relaxed it for up to 12 steps, towards 0.12 eV/Å. Atoms tagged 0 stayed where the potentials put them, and those tagged 2 moved as one body. The undoped stacks' and crystalline oxides' values were calculated beforehand in our DFT code, with the same PAW files. A threshold shift is the vacuum step of a blank, which is the same stack with a layer of HfO₂, less this stack's. The learned potential is poor for open 4f shells, so it melted La in place of Nd, and only the DFT relaxation tells the two apart. There Nd is trivalent, with its 4f electrons held in the core, so their levels are left out of the gap.", "check_against_measurements": "This method missed its check: for six elements, differences between mean shifts were 0.32 V off, where 0.25 was allowed and predicting no change gives 0.44. That supports a large change's direction, and not its size. The other quantities are unchecked. No measured shift was compared for Lu. No measured shift was compared for Nd.", "limits": "There is no silicon channel, gate metal or fixed charge, and the layer was put at the interface by hand. The potentials have no explicit long-range electrostatics. PET-MAD's energies favour large dipoles more than r²SCAN's do, so it probably exaggerates differences between layers. The slab's free faces can set its gap. The melt's height is fixed by an assumed volume for each oxide, which the added thickness mostly repeats.", "note": "This is one small glass. Its step scatters from glass to glass by 0.6 to 1.2 V, depending on the layer, so only the mean of many is a prediction. A state's shares are as our DFT code divides it among the atoms, and another division would give other shares.", "caution": "Some of these results are doubtful; see the notes after them.", "zero_of_the_shifts": "The blank only adds HfO₂ to HfO₂, which should shift nothing, yet its vacuum step lies 0.26 ± 0.05 V from that of the stack with no layer, for an unknown cause. So the zero of these shifts is unsure by about that much, and those from the blank were mostly more negative than the measured ones.", "threshold_shift_of_all_cells_V": {"mean": -0.295, "standard_error": 0.064, "cells": 128, "mean_from_the_stack_with_no_layer": -0.03}, "r2SCAN": {"vacuum_step_hafnia_less_silica_eV": -1.757, "slab_gap_eV": 4.037, "highest_filled_state_shares": {"Si": 0.0, "O": 0.93, "Hf": 0.03, "Lu": 0.03, "Nd": 0.0}, "lowest_empty_state_shares": {"Si": 0.0, "O": 0.45, "Hf": 0.47, "Lu": 0.0, "Nd": 0.08}, "threshold_shift_V": -0.264, "largest_force_left_eV_per_angstrom": 0.081, "dopants": {"Lu": {"effective_coordination_number": 5.07, "oxygen_bond_angstrom": 2.198, "share_of_its_oxygens_on_Si": 0.43, "share_of_its_oxygens_on_Hf": 0.67}, "Nd": {"effective_coordination_number": 5.84, "oxygen_bond_angstrom": 2.429, "share_of_its_oxygens_on_Si": 0.36, "share_of_its_oxygens_on_Hf": 0.72}}, "Si_O_Si_bridges": 41, "oxygens_on_one_Si": 14, "O_O_bonds": 0}, "structure_from_the_learned_potentials": {"cell_angstrom": [10.5, 10.5, 29.0], "elements": "Si O O Si O O Si O O O O O O O O O O O Si Si O Si O O O O Si Si O O Si O O Si Si O Si O Si Si O O O O Si Si O O O O O O O Si Si O O O Si Si Si O O Si O O O Si O O O Si O Hf Hf O Hf O O O Hf O O Hf O O O O O O Hf Hf Hf O O O O Hf O Hf Hf O O Hf Hf O O Hf O Hf Hf O Hf O Hf O Hf O O O O O Hf O O Hf O O O Hf O O O O O O O O O O O Hf O Hf O Lu O O Nd Nd Lu O O O O O Nd O Lu Nd O Lu O O", "tags": "11011001011100100110111101100100010001010000011110010010001101101000101011122212211221222112121122221112122112222112111122112212112121122122111211111111111111111111", "positions_angstrom": [[5.368, 9.409, 10.888], [3.349, 6.682, 9.731], [6.627, 9.704, 5.323], [0.61, 2.235, 9.483], [9.504, 5.365, 11.841], [6.718, 4.893, 7.517], [4.509, 2.993, 8.23], [5.896, 2.837, 9.021], [7.6, 8.615, 7.615], [5.204, 7.348, 20.131], [5.616, 6.195, 13.781], [8.933, 9.631, 9.63], [5.556, 5.339, 5.18], [1.045, 4.351, 5.841], [4.161, 9.782, 9.833], [8.348, 3.036, 8.18], [1.243, 9.675, 5.454], [7.121, 4.627, 10.206], [2.592, 6.252, 11.114], [0.204, 8.68, 6.231], [5.781, 0.308, 11.601], [10.101, 2.292, 16.35], [6.04, 1.856, 13.762], [5.164, 8.31, 12.109], [4.457, 6.346, 7.3], [10.094, 0.778, 15.782], [6.24, 7.582, 13.173], [7.862, 9.688, 6.4], [9.864, 2.401, 6.144], [1.296, 5.334, 10.708], [4.021, 10.445, 8.34], [7.293, 3.114, 5.732], [2.915, 6.08, 5.207], [0.195, 4.328, 11.365], [3.371, 5.82, 8.362], [4.822, 3.277, 6.651], [7.117, 3.914, 8.761], [10.496, 0.894, 8.832], [1.555, 5.878, 6.096], [8.856, 6.826, 11.438], [3.652, 4.265, 8.78], [3.831, 10.454, 5.22], [1.917, 5.953, 7.678], [3.85, 1.557, 8.429], [6.113, 4.17, 6.178], [5.015, 1.211, 12.724], [8.556, 7.119, 9.852], [3.593, 5.402, 12.013], [6.672, 8.624, 14.314], [1.891, 1.73, 6.072], [5.171, 9.845, 7.358], [0.87, 3.542, 12.642], [8.015, 0.734, 6.889], [0.844, 2.901, 6.577], [0.849, 8.717, 11.76], [9.223, 9.119, 5.722], [2.683, 10.059, 7.504], [0.941, 3.118, 8.19], [10.454, 9.825, 9.128], [7.885, 8.485, 9.211], [2.395, 0.167, 6.018], [6.52, 8.77, 9.985], [9.917, 7.945, 12.019], [8.362, 2.306, 6.71], [0.965, 9.321, 10.275], [4.749, 7.971, 5.301], [0.517, 7.113, 5.839], [4.431, 6.442, 5.685], [10.123, 3.206, 10.363], [0.293, 8.938, 7.838], [1.795, 1.781, 10.452], [5.069, 9.499, 5.759], [7.599, 8.456, 18.664], [3.97, 0.624, 18.143], [1.266, 8.851, 19.694], [3.772, 9.192, 22.001], [4.89, 7.444, 22.289], [6.254, 0.441, 23.762], [4.126, 2.437, 12.094], [3.771, 5.697, 22.001], [4.887, 0.442, 22.287], [7.467, 6.98, 12.253], [1.124, 5.679, 17.457], [7.553, 9.186, 23.39], [3.772, 2.195, 21.999], [10.148, 7.331, 20.251], [9.022, 5.69, 22.001], [6.299, 2.187, 21.803], [8.697, 0.436, 23.812], [2.276, 4.383, 19.466], [10.091, 7.049, 16.744], [2.304, 9.191, 23.394], [6.357, 2.458, 19.59], [3.448, 3.944, 23.813], [5.399, 2.141, 17.919], [7.411, 0.647, 19.5], [8.697, 3.935, 23.811], [4.887, 3.945, 22.287], [8.702, 7.438, 23.818], [7.55, 2.186, 23.388], [6.714, 8.605, 16.413], [2.484, 2.072, 18.293], [0.126, 0.387, 20.072], [2.302, 2.193, 23.389], [3.764, 9.626, 15.029], [1.006, 3.943, 23.763], [9.024, 9.186, 22.0], [4.946, 5.828, 15.787], [3.201, 4.9, 15.33], [10.141, 7.438, 22.292], [10.137, 3.938, 22.288], [1.053, 9.181, 21.81], [7.552, 5.687, 23.39], [5.231, 9.434, 17.931], [3.867, 5.731, 19.626], [3.454, 7.445, 23.82], [0.948, 2.22, 19.613], [2.264, 7.052, 19.711], [9.216, 5.828, 18.245], [6.177, 4.154, 15.838], [6.3, 9.184, 21.806], [6.26, 7.438, 23.763], [6.185, 9.452, 19.648], [2.649, 9.957, 19.02], [6.256, 3.941, 23.761], [2.302, 5.693, 23.393], [7.213, 0.048, 16.492], [1.049, 2.186, 21.805], [6.762, 6.499, 16.835], [0.614, 5.658, 19.459], [6.3, 5.688, 21.805], [4.653, 7.928, 15.762], [1.05, 5.687, 21.807], [7.401, 3.97, 18.745], [0.262, 8.598, 17.994], [3.448, 0.444, 23.812], [9.021, 2.186, 21.997], [10.315, 3.887, 20.167], [1.01, 7.438, 23.768], [1.006, 0.443, 23.763], [4.919, 0.605, 20.093], [7.901, 4.702, 16.805], [5.02, 4.051, 20.205], [10.138, 0.437, 22.288], [4.2, 5.446, 17.729], [2.509, 4.044, 17.224], [8.848, 8.526, 16.122], [3.772, 0.264, 13.301], [1.008, 5.199, 14.453], [7.555, 6.249, 19.741], [0.106, 9.466, 14.797], [10.241, 2.141, 17.995], [0.818, 3.236, 15.837], [2.013, 7.57, 11.924], [9.316, 5.475, 15.617], [8.539, 2.819, 16.175], [9.094, 10.368, 17.981], [0.943, 9.962, 12.81], [2.096, 1.658, 12.404], [5.586, 4.43, 11.955], [0.66, 7.386, 15.073], [6.331, 1.873, 15.878], [1.997, 9.723, 15.562], [4.366, 0.652, 16.077]]}, "structure_after_r2SCAN": {"cell_angstrom": [10.5, 10.5, 29.0], "elements": "Si O O Si O O Si O O O O O O O O O O O Si Si O Si O O O O Si Si O O Si O O Si Si O Si O Si Si O O O O Si Si O O O O O O O Si Si O O O Si Si Si O O Si O O O Si O O O Si O Hf Hf O Hf O O O Hf O O Hf O O O O O O Hf Hf Hf O O O O Hf O Hf Hf O O Hf Hf O O Hf O Hf Hf O Hf O Hf O Hf O O O O O Hf O O Hf O O O Hf O O O O O O O O O O O Hf O Hf O Lu O O Nd Nd Lu O O O O O Nd O Lu Nd O Lu O O", "tags": "11011001011100100110111101100100010001010000011110010010001101101000101011122212211221222112121122221112122112222112111122112212112121122122111211111111111111111111", "positions_angstrom": [[5.457, 9.508, 10.823], [3.464, 6.673, 9.734], [6.627, 9.704, 5.323], [0.593, 2.27, 9.492], [9.553, 5.46, 11.788], [6.718, 4.893, 7.517], [4.509, 2.993, 8.23], [5.913, 2.822, 8.979], [7.6, 8.615, 7.615], [5.686, 7.486, 19.83], [5.89, 6.346, 13.601], [8.958, 9.65, 9.634], [5.556, 5.339, 5.18], [1.045, 4.351, 5.841], [4.189, 9.807, 9.836], [8.348, 3.036, 8.18], [1.243, 9.675, 5.454], [7.09, 4.633, 10.21], [2.668, 6.318, 11.106], [0.204, 8.68, 6.231], [5.964, 0.447, 11.394], [10.583, 2.474, 16.083], [6.223, 2.23, 13.405], [5.248, 8.51, 12.134], [4.457, 6.346, 7.3], [10.607, 0.948, 15.559], [6.447, 7.775, 13.044], [7.862, 9.688, 6.4], [9.864, 2.401, 6.144], [1.337, 5.461, 10.679], [4.021, 10.445, 8.34], [7.293, 3.114, 5.732], [2.915, 6.08, 5.207], [0.252, 4.431, 11.342], [3.371, 5.82, 8.362], [4.822, 3.277, 6.651], [7.117, 3.914, 8.761], [10.447, 0.948, 8.832], [1.555, 5.878, 6.096], [9.034, 6.945, 11.35], [3.652, 4.265, 8.78], [3.831, 10.454, 5.22], [1.917, 5.953, 7.678], [3.85, 1.557, 8.429], [6.113, 4.17, 6.178], [5.199, 1.429, 12.45], [8.671, 7.134, 9.762], [3.532, 5.478, 12.151], [6.863, 8.88, 14.143], [1.891, 1.73, 6.072], [5.171, 9.845, 7.358], [0.998, 3.679, 12.593], [8.015, 0.734, 6.889], [0.844, 2.901, 6.577], [1.033, 8.833, 11.64], [9.223, 9.119, 5.722], [2.683, 10.059, 7.504], [0.941, 3.118, 8.19], [10.463, 9.874, 9.096], [7.93, 8.489, 9.192], [2.395, 0.167, 6.018], [6.551, 8.739, 9.96], [10.128, 8.039, 11.889], [8.362, 2.306, 6.71], [1.08, 9.426, 10.159], [4.749, 7.971, 5.301], [0.517, 7.113, 5.839], [4.431, 6.442, 5.685], [10.156, 3.289, 10.372], [0.293, 8.938, 7.838], [1.792, 1.807, 10.433], [5.069, 9.499, 5.759], [8.132, 8.651, 18.427], [4.453, 0.75, 17.827], [1.718, 9.033, 19.361], [4.268, 9.37, 21.696], [5.385, 7.622, 21.985], [6.75, 0.619, 23.457], [4.24, 2.601, 11.825], [4.266, 5.875, 21.696], [5.383, 0.62, 21.982], [7.677, 7.282, 12.133], [1.602, 5.821, 17.183], [8.048, 9.364, 23.085], [4.268, 2.373, 21.694], [10.628, 7.521, 19.946], [9.518, 5.868, 21.696], [6.794, 2.365, 21.498], [9.192, 0.614, 23.507], [2.724, 4.513, 19.214], [10.554, 7.168, 16.462], [2.8, 9.369, 23.089], [6.8, 2.655, 19.271], [3.944, 4.122, 23.508], [5.862, 2.313, 17.581], [7.923, 0.867, 19.182], [9.192, 4.113, 23.506], [5.382, 4.123, 21.982], [9.197, 7.616, 23.513], [8.045, 2.364, 23.083], [7.172, 8.795, 16.22], [2.958, 2.184, 18.013], [0.616, 0.543, 19.754], [2.797, 2.371, 23.084], [4.268, 9.69, 14.728], [1.501, 4.121, 23.458], [9.519, 9.364, 21.696], [5.407, 5.977, 15.646], [3.72, 4.964, 15.119], [10.636, 7.616, 21.988], [10.632, 4.116, 21.983], [1.548, 9.359, 21.505], [8.048, 5.865, 23.085], [5.774, 9.599, 17.686], [4.294, 5.909, 19.388], [3.949, 7.623, 23.515], [1.42, 2.397, 19.324], [2.714, 7.218, 19.406], [9.695, 5.979, 17.981], [6.678, 4.315, 15.561], [6.796, 9.362, 21.501], [6.756, 7.616, 23.459], [6.743, 9.692, 19.385], [3.185, 10.053, 18.726], [6.751, 4.119, 23.457], [2.797, 5.871, 23.088], [7.724, 0.243, 16.231], [1.544, 2.364, 21.5], [7.242, 6.66, 16.664], [1.058, 5.821, 19.176], [6.795, 5.866, 21.5], [5.056, 8.016, 15.643], [1.545, 5.865, 21.503], [7.845, 4.177, 18.48], [0.726, 8.819, 17.653], [3.943, 0.622, 23.507], [9.517, 2.364, 21.693], [10.774, 4.049, 19.881], [1.506, 7.616, 23.464], [1.502, 0.621, 23.458], [5.409, 0.804, 19.78], [8.393, 4.853, 16.524], [5.48, 4.205, 19.914], [10.633, 0.615, 21.983], [4.666, 5.562, 17.518], [2.982, 4.168, 16.997], [9.289, 8.665, 15.851], [4.03, 0.484, 13.12], [1.626, 5.347, 14.214], [7.957, 6.429, 19.391], [0.608, 9.585, 14.684], [10.697, 2.327, 17.727], [1.319, 3.394, 15.57], [2.202, 7.713, 11.834], [9.803, 5.619, 15.35], [9.024, 2.978, 15.875], [9.578, 10.55, 17.677], [1.181, 10.093, 12.667], [2.232, 1.78, 12.354], [5.662, 4.504, 12.002], [1.165, 7.5, 14.834], [6.78, 2.035, 15.558], [2.54, 9.849, 15.352], [4.924, 0.704, 15.771]]}, "notes_on_the_results": {"known_limit": "Where our DFT code holds a lanthanide's 4f shell in the core, it uses pslibrary's PAW files with an added f projector. That projector was set by agreement with VASP, so a repeat in VASP isn't wholly independent. "}, "run_times": ["melt and quench of 2 cells with the learned potential PET-MAD, 64 runs (164 atoms): 2,451 to 6,297 s each on 4 vCPUs (AMD EPYC, Intel Xeon).", "r²SCAN relaxation in our DFT code, 128 runs (164 atoms): 128 to 1,250 s each on 16 vCPUs (AMD EPYC, Intel Xeon).", "HSE06 single point in our DFT code, 4 runs (164 atoms): 422 to 1,020 s each on 16 vCPUs (AMD EPYC, Intel Xeon)."]}